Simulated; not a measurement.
{"formula": "Sr2LuIrO6", "space_group": "P2_1/c", "property": "Mössbauer parameters", "of": {"nucleus": "193Ir"}, "method": {"name": "r²SCAN", "program": "dft", "known_error": "These runs use the DFT code's usual PAW data, as the ground state did."}, "notes": ["The hyperfine field rests on the calculated magnetic order, leaves out its orbital and dipolar parts, which can be as large, and isn't given as a value. It has hardly been tested at this nucleus, and may be several times off.", "Spin–orbit coupling is left out, which can move the gradients at and beside Lu and Ir. In our tests it moved some heavy elements' by next to nothing, and Bi's in Bi₂Se₃ by over half.", "The gradients are those of the magnetic state, whose order, uneven filling of the orbitals or slight distortion can give a site a gradient or an asymmetry that the structure's symmetry forbids.", "The gradient at Ir depends on how its open d shell is filled, which spin–orbit coupling, left out here, can change. In our tests on four salts of Fe with nearly degenerate d orbitals, the splittings were mostly 1.6 to 3 times too large.", "The remaining notes are on the crystal's structure and ground state.", "Without a U, r²SCAN can turn an insulating oxide or halide with moments into a metal.", "The magnetic orders were compared without spin–orbit coupling, which is strong on Ir, and can change which is lowest.", "r²SCAN can give a metal moments that are too large, or that the real one lacks, and can choose the wrong order."], "caution": "The crystal's structure or ground state is in some doubt; see the notes after the results.", "values": {"sites": {"Ir": {"isomer_shift_mm_per_s": -0.11, "quadrupole_splitting_mm_per_s": -0.92, "Vzz_1e21_V_per_m2": -5.73, "asymmetry": 0.47, "Vzz_axis": "at 54° to its shortest bond (to O)", "contact_hyperfine_field_T": null}}}, "structure": {"cell": {"a": 5.744, "b": 5.744, "c": 9.919, "beta": 125.1}, "sites": [["Sr", "4e", 0.2566, 0.0278, 0.7511], ["Lu", "2a", 0, 0, 0], ["Ir", "2d", 0.5, 0, 0.5], ["O", "4e", 0.1993, 0.0107, 0.2626], ["O", "4e", 0.2641, 0.7068, 0.0327], ["O", "4e", 0.3287, 0.2301, 0.0338]], "relaxed_in": "r²SCAN", "starting_structure": "a calculated one from the Materials Project"}, "ground_state": {"method": "r²SCAN", "program": "dft", "energy_above_hull_meV_per_atom": 0, "magnetic_order": "ferromagnetic"}, "notes_on_the_results": {"notes": ["The parameters are for atoms at rest. Velocities are for the γ ray of 73 keV. The splitting has the sign of eQVzz, for the ground level's tabulated quadrupole moment Q of +751 mb (Stone, IAEA, INDC(NDS)-0833, 2021).", "At Ir, a coarser mesh of k-points changes the quadrupole splitting by 0.08 mm/s.", "At Ir the calculation gives a contact hyperfine field of −57.4 T, counted as positive along the crystal's net spin moment.", "By Löwdin's projections in the DFT code, Ir's d orbitals hold 6.75 electrons, and dxy + dx²−y² − (dxz + dyz)/2 − dz² is −0.07, with z along the axis of Vzz. These counts move charge from anions to cations, so they compare only between sites with like neighbours, and to about 0.03 electron. A positive imbalance makes Vzz more positive, but uneven p orbitals, which aren't counted, often outweigh it.", "The isomer shift is against Ir metal, from the density at the nucleus by a straight line that is fitted to the measured shifts of 7 sites. So few sites make the known error itself unsure, and five of them are complex ions, which we calculated in salts of our own choice.", "The remaining notes are on the crystal's structure and ground state.", "The gap depends on the magnetic order: on the k-points of the final runs in r²SCAN, an order with opposed spins at +18.1 meV per Ir has a gap of about 0.3 eV, where the given order has none.", "Spin–orbit coupling takes the ground state's density of states at the Fermi level from 0.32 to 0.24 per eV per atom.", "By the formula's charges, its Ir has four 5d electrons, and in an octahedron spin–orbit coupling usually leaves such an ion with no moment (J = 0). So the real crystal may well have no moments on Ir, and no order of them. In our tests K₂OsBr₆ and Ba₂YIrO₆ kept their moments even with the coupling, though both are really non-magnetic (Warzanowski et al., doi:10.1103/PhysRevB.108.125120, 2023; and Hammerath et al., arXiv:1707.06027, 2017)."]}, "run_times": {"this_property": ["r²SCAN single point with electric field gradients (20 atoms, 672 k-points, spin-polarised): 2.1 min on 16 vCPUs (Intel Xeon).", "r²SCAN single point with electric field gradients on a coarser k-mesh as a check (20 atoms, 350 k-points, spin-polarised): 2.1 min on 16 vCPUs (Intel Xeon).", "r²SCAN single point (20 atoms, 576 k-points, spin-polarised): 2.5 min on 16 vCPUs (AMD EPYC).", "Together these used 1.8 vCPU-hours."]}}